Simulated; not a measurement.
{"formula": "Rb3PtP2", "space_group": "C2/c", "property": "electric field gradients and quadrupole couplings", "method": {"name": "r²SCAN+rVV10", "program": "dft", "known_error": "These runs use's own PAW data, which differ from the ground state's."}, "notes": ["The gradients are for atoms at rest. Vzz is the tensor's principal value of largest size. A coupling is the size of eQVzz/h, for the isotope's tabulated quadrupole moment Q (Stone, IAEA, INDC(NDS)-0833, 2021). A site's number counts its element's sites in the structure's order.", "Spin–orbit coupling is left out, which can move the gradients at and beside Pt. In our tests it moved some heavy elements' by next to nothing, and Bi's in Bi₂Se₃ by over half."], "caution": "Some of these results are doubtful; see the notes after them.", "values": {"sites": {"Rb1": {"Vzz_1e21_V_per_m2": 3.5, "asymmetry": 0.45, "Vzz_axis": "at 74° to its shortest bond (to P)", "isotope": "87Rb", "quadrupole_coupling_size_MHz": 11.3, "highest_NQR_line_MHz": 5.83}, "Rb2": {"Vzz_1e21_V_per_m2": 8.03, "asymmetry": 0.58, "Vzz_axis": "at 78° to its shortest bond (to P)", "isotope": "87Rb", "quadrupole_coupling_size_MHz": 25.9, "highest_NQR_line_MHz": 13.7}, "Pt": {"Vzz_1e21_V_per_m2": null}, "P": {"Vzz_1e21_V_per_m2": -6.87, "asymmetry": 0.46}}}, "structure": {"cell": {"a": 10.055, "b": 10.011, "c": 7.414, "beta": 91.75}, "sites": [["Rb", "4e", 0, 0.1101, 0.25], ["Rb", "8f", 0.1706, 0.4367, 0.481], ["Pt", "4e", 0, 0.7681, 0.25], ["P", "8f", 0.2127, 0.2363, 0.8606]], "relaxed_in": "r²SCAN+rVV10", "starting_structure": "a calculated one from the Alexandria database"}, "ground_state": {"method": "r²SCAN+rVV10", "program": "dft", "energy_above_hull_meV_per_atom": 53, "magnetic_order": "none"}, "notes_on_the_results": {"notes": ["In 10²¹ V/m², Vzz comes out as −54.0 (asymmetry 0.17) at Pt. That isn't given as a value, since it's what is left of large parts that cancel, on which our codes have disagreed.", "At P, a coarser mesh of k-points may change the gradient by up to a quarter, or by 0.04 × 10²¹ V/m² where it is small."]}, "run_times": {"this_property": ["r²SCAN+rVV10 single point with electric field gradients (12 atoms, 540 k-points): 2.0 min on 4 vCPUs (Intel Xeon).", "r²SCAN+rVV10 single point with electric field gradients on a coarser k-mesh as a check (12 atoms, 240 k-points): 87 s on 4 vCPUs (Intel Xeon).", "Together these used 14 vCPU-minutes."]}}